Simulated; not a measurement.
{"series": "A free film of a compound in the phase polar orthorhombic (Pca2₁) with (111) faces, 5 layers of cations thick, at its crystal's own lattice, with 3 × (HCl taken up) on each face of the cell", "what_changes": "the compound", "about": "These values are gathered from the members' own records, and the series may have further members that aren't given here. A pair of members is compared in the methods that have both. The methods disagree on it if two put it in opposite orders, each by more than any stated margin, and it's otherwise too close to tell if one is within that margin. Signs are counted likewise. A percentage is null where the mean size is within the margin. Agreement between methods doesn't show that they're right.", "quantities": [{"quantity": "the film's energy over the compound's usual crystal, against free HCl at 0 K, in meV per cation", "methods_and_checks": ["Single points, in VASP unless another code is named, on r²SCAN+rVV10 structures that the learned potential PET-MAD searched, at 0 K with static nuclei. One-shot HSE06 is HSE06's energy and levels on r²SCAN+rVV10's orbitals, without self-consistency. It hasn't been checked against measurements. A search with twice the effort, from another seed, found a lower form, by over 0.02 J/m², in 3 of 34 films with an ending or moved ions that keep their phase. The largest gain was 0.09 J/m², or 8% of their mean surface energy. The records give the forms so found, but a film with no such start may have missed as much."], "members": [{"member": "HfO2", "note": "Its faces have over 11 μC/cm² of uncancelled charge.", "r²SCAN+rVV10": 64.5, "r²SCAN": 71.5, "PBEsol": 56.5, "LDA": -5.3, "one-shot HSE06": 88.3}, {"member": "ZrO2", "note": "Its faces have over 11 μC/cm² of uncancelled charge.", "r²SCAN+rVV10": 20.2, "r²SCAN": 28.1, "PBEsol": 24.1, "LDA": -37.6, "one-shot HSE06": 54.3}, {"member": "Hf0.5Zr0.5O2", "note": "Its faces have over 11 μC/cm² of uncancelled charge.", "r²SCAN+rVV10": 40.8, "r²SCAN": 48.6, "PBEsol": 38.4, "LDA": -24.0, "one-shot HSE06": 70.4}], "agreement": {"margin": 3.0, "all methods": {"on_each_member's_sign": {"agree": 0, "disagree": 3}, "on_each_pair's_order": {"agree": 3, "disagree": 0}}, "r²SCAN against r²SCAN+rVV10": {"on_each_member's_sign": {"agree": 3, "disagree": 0}, "on_each_pair's_order": {"agree": 3, "disagree": 0}, "mean_difference": 7.57, "mean_absolute_difference_as_percent_of_the_mean_size": 18.1, "mean_absolute_difference_in_changes_between_members_as_percent_of_their_mean_size": 2.0}, "PBEsol against r²SCAN+rVV10": {"on_each_member's_sign": {"agree": 3, "disagree": 0}, "on_each_pair's_order": {"agree": 3, "disagree": 0}, "mean_difference": -2.17, "mean_absolute_difference_as_percent_of_the_mean_size": 11.4, "mean_absolute_difference_in_changes_between_members_as_percent_of_their_mean_size": 26.9}, "LDA against r²SCAN+rVV10": {"on_each_member's_sign": {"agree": 0, "disagree": 3}, "on_each_pair's_order": {"agree": 3, "disagree": 0}, "mean_difference": -64.1, "mean_absolute_difference_as_percent_of_the_mean_size": 153.3, "mean_absolute_difference_in_changes_between_members_as_percent_of_their_mean_size": 27.1}, "one-shot HSE06 against r²SCAN+rVV10": {"on_each_member's_sign": {"agree": 3, "disagree": 0}, "on_each_pair's_order": {"agree": 3, "disagree": 0}, "mean_difference": 29.2, "mean_absolute_difference_as_percent_of_the_mean_size": 69.7, "mean_absolute_difference_in_changes_between_members_as_percent_of_their_mean_size": 23.3}}}, {"quantity": "the film's gap, in eV", "methods_and_checks": ["Single points, in VASP unless another code is named, on r²SCAN+rVV10 structures that the learned potential PET-MAD searched, at 0 K with static nuclei. One-shot HSE06 is HSE06's energy and levels on r²SCAN+rVV10's orbitals, without self-consistency. The crystals' ionisation energies in HSE06, one-shot or self-consistent, against 9 from photoemission on oxides and GaN: 7% off on average (our mark is 10%), and 3 are too large in size; the changes between them are 71% off (mark 50%), and 24 of 27 go the right way. This missed our marks. A search with twice the effort, from another seed, found a lower form, by over 0.02 J/m², in 3 of 34 films with an ending or moved ions that keep their phase. The largest gain was 0.09 J/m², or 8% of their mean surface energy. The records give the forms so found, but a film with no such start may have missed as much. With hydrogen on the faces, the levels depend on which of several nearly tied arrangements is lowest. In 33 of our first 94 watered films with several forms, those within 0.1 eV of each other differed by over 0.5 eV in the vacuum's step, and by up to 1.9 eV, or 30% of an ionisation energy. One-shot gaps are wider than self-consistent ones by 10% in TiO2, 32% in CeO2, and within 5% of them in our other compounds that had both."], "members": [{"member": "HfO2", "note": "Its faces have over 11 μC/cm² of uncancelled charge.", "r²SCAN+rVV10": 2.49, "one-shot HSE06": 3.65}, {"member": "ZrO2", "note": "Its faces have over 11 μC/cm² of uncancelled charge.", "r²SCAN+rVV10": 2.34, "one-shot HSE06": 3.47}, {"member": "Hf0.5Zr0.5O2", "note": "Its faces have over 11 μC/cm² of uncancelled charge.", "r²SCAN+rVV10": 2.24, "one-shot HSE06": 3.39}], "agreement": {"margin": 0.05, "one-shot HSE06 against r²SCAN+rVV10": {"on_each_member's_sign": {"agree": 3, "disagree": 0}, "on_each_pair's_order": {"agree": 3, "disagree": 0}, "mean_difference": 1.15, "mean_absolute_difference_as_percent_of_the_mean_size": 48.7, "mean_absolute_difference_in_changes_between_members_as_percent_of_their_mean_size": 12.0}}}, {"quantity": "the energy of the change from the bare film, against free HCl at 0 K, in eV for each (HCl taken up)", "methods_and_checks": ["Single points, in VASP unless another code is named, on r²SCAN+rVV10 structures that the learned potential PET-MAD searched, at 0 K with static nuclei. One-shot HSE06 is HSE06's energy and levels on r²SCAN+rVV10's orbitals, without self-consistency. It hasn't been checked against measurements. A search with twice the effort, from another seed, found a lower form, by over 0.02 J/m², in 3 of 34 films with an ending or moved ions that keep their phase. The largest gain was 0.09 J/m², or 8% of their mean surface energy. The records give the forms so found, but a film with no such start may have missed as much."], "members": [{"member": "HfO2", "note": "Its faces have over 11 μC/cm² of uncancelled charge.", "r²SCAN+rVV10": -1.582, "r²SCAN": -1.371, "PBEsol": -1.34, "LDA": -1.739, "one-shot HSE06": -1.213}, {"member": "ZrO2", "note": "Its faces have over 11 μC/cm² of uncancelled charge.", "r²SCAN+rVV10": -1.561, "r²SCAN": -1.357, "PBEsol": -1.323, "LDA": -1.719, "one-shot HSE06": -1.213}, {"member": "Hf0.5Zr0.5O2", "note": "Its faces have over 11 μC/cm² of uncancelled charge.", "r²SCAN+rVV10": -1.563, "r²SCAN": -1.355, "PBEsol": -1.331, "LDA": -1.726, "one-shot HSE06": -1.209}], "agreement": {"margin": 0.03, "all methods": {"on_each_member's_sign": {"agree": 3, "disagree": 0}, "on_each_pair's_order": {"agree": 0, "disagree": 0, "too_close_to_tell": 3}}, "r²SCAN against r²SCAN+rVV10": {"on_each_member's_sign": {"agree": 3, "disagree": 0}, "on_each_pair's_order": {"agree": 0, "disagree": 0, "too_close_to_tell": 3}, "mean_difference": 0.208, "mean_absolute_difference_as_percent_of_the_mean_size": 13.2, "mean_absolute_difference_in_changes_between_members_as_percent_of_their_mean_size": null}, "PBEsol against r²SCAN+rVV10": {"on_each_member's_sign": {"agree": 3, "disagree": 0}, "on_each_pair's_order": {"agree": 0, "disagree": 0, "too_close_to_tell": 3}, "mean_difference": 0.237, "mean_absolute_difference_as_percent_of_the_mean_size": 15.1, "mean_absolute_difference_in_changes_between_members_as_percent_of_their_mean_size": null}, "LDA against r²SCAN+rVV10": {"on_each_member's_sign": {"agree": 3, "disagree": 0}, "on_each_pair's_order": {"agree": 0, "disagree": 0, "too_close_to_tell": 3}, "mean_difference": -0.159, "mean_absolute_difference_as_percent_of_the_mean_size": 10.2, "mean_absolute_difference_in_changes_between_members_as_percent_of_their_mean_size": null}, "one-shot HSE06 against r²SCAN+rVV10": {"on_each_member's_sign": {"agree": 3, "disagree": 0}, "on_each_pair's_order": {"agree": 0, "disagree": 0, "too_close_to_tell": 3}, "mean_difference": 0.357, "mean_absolute_difference_as_percent_of_the_mean_size": 22.8, "mean_absolute_difference_in_changes_between_members_as_percent_of_their_mean_size": null}}}, {"quantity": "the vacuum's level beside the polarisation's negative face, over that beside its positive one, in eV", "methods_and_checks": ["Single points, in VASP unless another code is named, on r²SCAN+rVV10 structures that the learned potential PET-MAD searched, at 0 K with static nuclei. One-shot HSE06 is HSE06's energy and levels on r²SCAN+rVV10's orbitals, without self-consistency. It hasn't been checked against measurements. A search with twice the effort, from another seed, found a lower form, by over 0.02 J/m², in 3 of 34 films with an ending or moved ions that keep their phase. The largest gain was 0.09 J/m², or 8% of their mean surface energy. The records give the forms so found, but a film with no such start may have missed as much. With hydrogen on the faces, the levels depend on which of several nearly tied arrangements is lowest. In 33 of our first 94 watered films with several forms, those within 0.1 eV of each other differed by over 0.5 eV in the vacuum's step, and by up to 1.9 eV, or 30% of an ionisation energy."], "members": [{"member": "HfO2", "note": "Its faces have over 11 μC/cm² of uncancelled charge.", "r²SCAN+rVV10": 1.78, "r²SCAN": 1.78, "PBEsol": 1.6, "LDA": 1.6}, {"member": "ZrO2", "note": "Its faces have over 11 μC/cm² of uncancelled charge.", "r²SCAN+rVV10": 1.49, "r²SCAN": 1.49, "PBEsol": 1.34, "LDA": 1.37}, {"member": "Hf0.5Zr0.5O2", "note": "Its faces have over 11 μC/cm² of uncancelled charge.", "r²SCAN+rVV10": 1.57, "r²SCAN": 1.57, "PBEsol": 1.42, "LDA": 1.43}], "agreement": {"margin": 0.05, "all methods": {"on_each_member's_sign": {"agree": 3, "disagree": 0}, "on_each_pair's_order": {"agree": 3, "disagree": 0}}, "r²SCAN against r²SCAN+rVV10": {"on_each_member's_sign": {"agree": 3, "disagree": 0}, "on_each_pair's_order": {"agree": 3, "disagree": 0}, "mean_difference": 0.0, "mean_absolute_difference_as_percent_of_the_mean_size": 0.0, "mean_absolute_difference_in_changes_between_members_as_percent_of_their_mean_size": 0.0}, "PBEsol against r²SCAN+rVV10": {"on_each_member's_sign": {"agree": 3, "disagree": 0}, "on_each_pair's_order": {"agree": 3, "disagree": 0}, "mean_difference": -0.16, "mean_absolute_difference_as_percent_of_the_mean_size": 9.9, "mean_absolute_difference_in_changes_between_members_as_percent_of_their_mean_size": 10.3}, "LDA against r²SCAN+rVV10": {"on_each_member's_sign": {"agree": 3, "disagree": 0}, "on_each_pair's_order": {"agree": 3, "disagree": 0}, "mean_difference": -0.147, "mean_absolute_difference_as_percent_of_the_mean_size": 9.1, "mean_absolute_difference_in_changes_between_members_as_percent_of_their_mean_size": 20.7}}}, {"quantity": "the polar shift in the film's middle, as a percentage of the crystal's", "methods_and_checks": ["Single points, in VASP unless another code is named, on r²SCAN+rVV10 structures that the learned potential PET-MAD searched, at 0 K with static nuclei. One-shot HSE06 is HSE06's energy and levels on r²SCAN+rVV10's orbitals, without self-consistency. It hasn't been checked against measurements. A search with twice the effort, from another seed, found a lower form, by over 0.02 J/m², in 3 of 34 films with an ending or moved ions that keep their phase. The largest gain was 0.09 J/m², or 8% of their mean surface energy. The records give the forms so found, but a film with no such start may have missed as much. With hydrogen on the faces, the levels depend on which of several nearly tied arrangements is lowest. In 33 of our first 94 watered films with several forms, those within 0.1 eV of each other differed by over 0.5 eV in the vacuum's step, and by up to 1.9 eV, or 30% of an ionisation energy."], "members": [{"member": "HfO2", "note": "Its faces have over 11 μC/cm² of uncancelled charge.", "r²SCAN+rVV10": 74.0}, {"member": "ZrO2", "note": "Its faces have over 11 μC/cm² of uncancelled charge.", "r²SCAN+rVV10": 72.0}, {"member": "Hf0.5Zr0.5O2", "note": "Its faces have over 11 μC/cm² of uncancelled charge.", "r²SCAN+rVV10": 75.0}]}]}